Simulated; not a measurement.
{"material": "amorphous Ti₆₇Ge₃₃ oxide", "nominal_atomic_percent": {"Ge": 11.0, "O": 66.67, "Ti": 22.33}, "how_its_cells_were_made": "The learned potential PET-MAD-S 1.6 cooled 6 melts of about 100 atoms (starting temperature 2900 to 3300 K) at 63 to 73 K/ps, with its pressure corrected to DFT's, to 45% of their starting temperature, and then to 300 K in a few ps. VASP, in r²SCAN+rVV10 without spin, then relaxed each glass's atoms and volume at 0 K. Springs kept the hot anions from pairing. So fast a quench leaves more disorder than a real glass has, and the composition may really crystallise or unmix.", "cell": "Number 1 of 6. One cell's values scatter about the glass's.", "atoms_in_the_cell": {"Ge": 11, "O": 66, "Ti": 22}, "structure": {"method": "A learned potential's quench, last relaxed in r²SCAN+rVV10 by our DFT code.", "cubic_cell_side_angstrom": 10.871, "positions_angstrom": {"Ge": [[8.41, 1.67, 10.48], [2.06, 2.84, 7.51], [10.56, 7.59, 7.6], [1.83, 1.89, 4.65], [10.35, 5.92, 2.25], [3.49, 4.19, 0.76], [3.91, 0.47, 8.27], [2.44, 6.01, 7.84], [4.28, 3.86, 4.02], [6.29, 8.22, 0.41], [8.92, 3.82, 8.02]], "O": [[5.64, 3.12, 3.17], [5.33, 10.58, 7.56], [3.53, 2.21, 4.21], [6.75, 0.66, 2.33], [6.56, 5.7, 2.67], [5.13, 6.93, 10.82], [0.12, 10.14, 9.64], [4.47, 1.6, 1.33], [9.38, 0.48, 2.86], [3.19, 6.47, 6.35], [5.86, 8.83, 1.97], [10.32, 0.21, 6.87], [3.63, 9.33, 0.2], [2.34, 4.34, 8.29], [0.6, 1.75, 3.43], [10.3, 9.3, 1.41], [7.56, 0.73, 7.51], [10.71, 4.21, 2.13], [9.06, 6.33, 3.31], [7.91, 7.68, 0.39], [1.97, 0.4, 5.57], [8.07, 0.63, 5.11], [0.75, 6.27, 7.81], [3.86, 10.59, 2.67], [10.23, 6.58, 0.61], [1.45, 7.96, 10.63], [3.83, 5.63, 4.0], [2.6, 10.24, 8.06], [9.75, 1.92, 0.69], [2.67, 5.75, 0.72], [3.15, 8.82, 4.69], [9.65, 3.07, 6.6], [7.31, 4.12, 7.34], [3.03, 4.06, 2.46], [5.81, 2.06, 5.92], [3.4, 7.69, 2.17], [1.57, 3.15, 5.85], [9.76, 7.83, 9.17], [3.66, 2.04, 7.44], [5.27, 4.16, 0.63], [9.29, 7.02, 6.58], [7.24, 6.51, 8.89], [6.97, 2.4, 0.32], [0.95, 6.51, 3.05], [7.65, 8.97, 7.47], [5.41, 7.64, 4.31], [1.57, 0.24, 1.27], [3.36, 6.91, 9.07], [1.12, 1.7, 8.42], [3.31, 3.05, 10.38], [5.51, 7.26, 7.22], [5.72, 10.57, 4.39], [8.04, 0.0, 10.06], [7.05, 6.33, 5.49], [8.28, 3.24, 2.74], [7.93, 8.79, 3.76], [5.83, 2.34, 8.8], [9.48, 5.11, 8.98], [6.0, 9.12, 9.79], [0.63, 9.6, 3.88], [4.22, 0.7, 9.98], [4.93, 4.4, 5.68], [0.7, 8.89, 6.94], [7.99, 4.91, 0.49], [4.96, 4.84, 8.4], [8.96, 2.32, 8.94]], "Ti": [[7.01, 10.16, 8.7], [6.91, 4.16, 1.81], [8.71, 6.18, 10.35], [4.46, 8.86, 3.28], [0.16, 10.58, 2.43], [1.65, 9.5, 5.33], [4.88, 6.4, 5.61], [3.18, 7.61, 0.05], [5.32, 6.48, 8.91], [6.3, 0.43, 6.01], [5.19, 1.17, 3.0], [9.03, 1.32, 6.61], [7.55, 7.18, 7.15], [5.66, 3.43, 7.32], [7.42, 6.97, 3.77], [7.81, 10.56, 3.5], [10.67, 8.61, 10.66], [5.17, 2.39, 10.48], [9.88, 2.6, 2.38], [0.81, 10.77, 8.14], [3.3, 0.12, 0.88], [2.62, 6.08, 2.64]]}}, "density": {"method": "The volume that VASP's r²SCAN+rVV10 gave after the learned potential's quench.", "known_error": "It was 4% from the measured density (root mean square) in 45 oxide glasses and dense films.", "g_per_cm3": 3.76}, "thermal_conductivity": {"method": "Calculated by the harmonic theory of Allen and Feldman, in r²SCAN+rVV10 without spin, by our plane-wave PAW DFT code. That relaxed the cell's atoms again at its volume, to 0.003 eV/Å, and found its force constants by perturbation theory, at 500 eV and Γ. They were interpolated to 4×4×4 wavevectors, with the long-ranged forces of the Born charges. A mode's diffusivity sums its couplings to the others by the heat flux, and we gave that sum's delta function a Gaussian's standard deviation of 1.2 meV, which is four spacings of the lower half of the modes. The modes have Bose–Einstein statistics, and the structure is frozen at every temperature. Anharmonicity, the long free paths of sound waves, any electrons' heat and a film's interfaces are left out.", "known_error": "It usually reads low, and it failed its check on films. For about 55 bulk oxide glasses at room temperature, it gave a median 0.8 of the measured value, and 0.65 to 1.1 for eight in ten. About a quarter of those were measured as diffusivities, which we multiplied by our own heat capacities. For 19 oxide and nitride films the median was 0.8 too, but that range was 0.5 to 1.6, and it predicted the changes between one laboratory's films no better than assuming none. In–Zn and In–Ga–Zn oxides read 0.45 to 0.75, and no oxide of Hf or Zr could be checked. Other temperatures are nearly unchecked, and the cold values can be much lower still, as Si₃N₄'s was at 100 K.", "cautions": ["Some of these results are doubtful; see the notes after them."], "at_300_k_w_per_m_k": 0.921, "along_x_y_and_z_at_300_k_w_per_m_k": [0.853, 0.963, 0.946], "by_temperature_w_per_m_k": {"100 K": 0.468, "150 K": 0.641, "200 K": 0.763, "250 K": 0.854, "300 K": 0.921, "400 K": 1.01, "500 K": 1.06, "600 K": 1.09}, "notes_on_the_results": {"cautions": ["In this cell, some interpolated modes away from Γ are imaginary, and are left out."]}}, "dielectric_response": {"method": "Perturbation theory in r²SCAN+rVV10 by our DFT code, on a shifted 2×2×2 mesh, with the ions' part from the harmonic modes at Γ. One soft mode can dominate that part in a cell.", "known_error": "These weren't themselves checked against measurements. In 356 oxide cells both constants were a median 2% above those of a method in VASP, whose static constant erred by about 25% against measured oxides. That one was 1.6 to 1.8 times too high for five of nine films with much La or Zr, and only 0.4 to 0.6 of the four highest measured constants, those of Nb₂O₅, SrTa₂O₆, LaLuO₃ and a bismuth borate.", "electronic_dielectric_constant": 4.2, "static_dielectric_constant": 16.2, "mean_born_charges_e": {"Ge": 3.77, "O": -2.27, "Ti": 4.92}}, "run_times": ["r²SCAN+rVV10 relaxation, perturbation theory with a field and Allen–Feldman sums in our DFT code (99 atoms): 589 s on 16 vCPUs (AMD EPYC)."]}